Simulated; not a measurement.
{"formula": "VFe14Ge", "space_group": "Cmmm", "property": "electric field gradients and quadrupole couplings", "method": {"name": "r²SCAN", "program": "dft", "known_error": "In our tests on 74 crystals, none a known magnet or with a U, 83 quadrupole couplings lay typically 10% from the measured ones, but small ones can be far off, and in four salts with nearly degenerate d orbitals Fe's Mössbauer splittings were mostly 1.6 to 3 times too large."}, "notes": ["The gradients are for atoms at rest. Vzz is the tensor's principal value of largest size. A coupling is the size of eQVzz/h, for the isotope's tabulated quadrupole moment Q (Stone, IAEA, INDC(NDS)-0833, 2021). A site's number counts its element's sites in the structure's order.", "The gradients are those of the magnetic state, whose order, uneven filling of the orbitals or slight distortion can give a site a gradient or an asymmetry that the structure's symmetry forbids. Where it makes a site's atoms differ, the largest is given. An NQR line leaves out the hyperfine field of that order, which would split it.", "The remaining notes are on the crystal's structure and ground state.", "r²SCAN puts the magnetic metals Cr, Fe and Co too low in energy beside many of their compounds, so one that has been made can seem unstable, most of all where that element is among its competing phases.", "r²SCAN can give a metal moments that are too large, or that the real one lacks, and can choose the wrong order."], "caution": "Some of these results are doubtful; see the notes after them.", "values": {"sites": {"V": {"Vzz_1e21_V_per_m2": 3.97, "asymmetry": 0.47, "Vzz_axis": "along a", "isotope": "51V", "quadrupole_coupling_size_MHz": 5.0, "highest_NQR_line_MHz": 1.05}, "Fe1": {"Vzz_1e21_V_per_m2": -0.45, "asymmetry": 0.52}, "Fe2": {"Vzz_1e21_V_per_m2": -0.52, "asymmetry": 0.6}, "Fe3": {"Vzz_1e21_V_per_m2": -5.92, "asymmetry": 0.93}, "Fe4": {"Vzz_1e21_V_per_m2": 0.71, "asymmetry": 0.62}, "Fe5": {"Vzz_1e21_V_per_m2": 2.63, "asymmetry": 0.47}, "Fe6": {"Vzz_1e21_V_per_m2": 2.61, "asymmetry": 0.84}, "Ge": {"Vzz_1e21_V_per_m2": 1.7, "asymmetry": 0.35, "isotope": "73Ge", "quadrupole_coupling_size_MHz": 8.08, "highest_NQR_line_MHz": 1.33}}}, "structure": {"cell": {"a": 5.797, "b": 8.104, "c": 8.113}, "sites": [["V", "2a", 0, 0, 0], ["Fe", "2c", 0.5, 0, 0.5], ["Fe", "2d", 0, 0, 0.5], ["Fe", "4e", 0.25, 0.25, 0], ["Fe", "4f", 0.25, 0.25, 0.5], ["Fe", "8n", 0, 0.2523, 0.2496], ["Fe", "8o", 0.2465, 0, 0.2546], ["Ge", "2b", 0.5, 0, 0]], "relaxed_in": "r²SCAN", "starting_structure": "a calculated one from the Alexandria database"}, "ground_state": {"method": "r²SCAN", "program": "dft", "energy_above_hull_meV_per_atom": 15, "magnetic_order": "ferrimagnetic"}, "notes_on_the_results": {"notes": ["By Löwdin's projections, V's d orbitals hold 3.92 electrons, and dxy + dx²−y² − (dxz + dyz)/2 − dz² is +0.10, with z along the axis of Vzz. These counts move charge from anions to cations, so they compare only between sites with like neighbours, and to about 0.03 electron. A positive imbalance makes Vzz more positive, but uneven p orbitals, which aren't counted, often outweigh it.", "At Fe1, Fe2, Fe3, Fe4, Fe5, Fe6 and Ge, a coarser mesh of k-points may change the gradient by up to a quarter, or by 0.04 × 10²¹ V/m² where it is small.", "Where the asymmetry is near 1, Vzz's sign and axis say little."]}, "run_times": {"this_property": ["r²SCAN single point with electric field gradients, 2 runs (16 atoms, spin-polarised): 67 s (500 k-points) and 2.0 min (968 k-points) on 16 vCPUs (AMD EPYC).", "r²SCAN single point (16 atoms, 1,024 k-points, spin-polarised): 2.8 min on 16 vCPUs (AMD EPYC).", "Together these used 95 vCPU-minutes."]}}